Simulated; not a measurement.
{"formula": "MnGaAm3S7", "space_group": "P6_3", "property": "electric field gradients and quadrupole couplings", "method": {"name": "r²SCAN", "program": "dft", "known_error": "In our tests on 74 crystals, none a known magnet or with a U, 83 quadrupole couplings lay typically 10% from the measured ones, but small ones can be far off, and in four salts with nearly degenerate d orbitals Fe's Mössbauer splittings were mostly 1.6 to 3 times too large."}, "notes": ["The gradients are for atoms at rest. Vzz is the tensor's principal value of largest size. A coupling is the size of eQVzz/h, for the isotope's tabulated quadrupole moment Q (Stone, IAEA, INDC(NDS)-0833, 2021). A site's number counts its element's sites in the structure's order.", "Spin–orbit coupling is left out, which can move the gradients at and beside Am. In our tests it moved some heavy elements' by next to nothing, and Bi's in Bi₂Se₃ by over half.", "The remaining notes are on the crystal's structure and ground state.", "Nearly all the compounds of Am from which the hull is built are copies of like elements' compounds, so a missing competing phase is likelier than usual.", "A partly filled 5f shell has several states in r²SCAN, and a calculation can end in one that is up to 0.1 eV per atom above the lowest, with another gap and another ranking of the magnetic orders. In our tests against measurement, r²SCAN bound trivalent americium too weakly, by about 0.8 eV for each Am atom, and tetravalent by 0.4. So it can make americium divalent where it really isn't.", "The ground state's moments on americium are the spins alone, without the orbital moments that spin–orbit coupling brings. In trivalent americium, the usual kind, the orbital moment cancels the spin, so americium may really have no moment.", "r²SCAN puts the filled 5f levels of americium too high and the empty ones too low, which can close a gap, and then makes its magnetic order unreliable.", "Without a U, r²SCAN can turn an insulating sulfide or selenide with moments into a metal, as r²SCAN did GaV₄S₈ in our tests, though most such metals had no gap in HSE06 either.", "r²SCAN can give a metal moments that are too large, or that the real one lacks, and can choose the wrong order."], "caution": "Some of these results are doubtful; see the notes after them.", "structure": {"cell": {"a": 9.897, "c": 6.204}, "sites": [["Mn", "2a", 0, 0, 0], ["Ga", "2b", "1/3", "2/3", 0.1061], ["Am", "6c", 0.1438, 0.3794, 0.6797], ["S", "2b", "1/3", "2/3", 0.4696], ["S", "6c", 0.0947, 0.2312, 0.2632], ["S", "6c", 0.0942, 0.5766, 0.9555]], "relaxed_in": "r²SCAN", "starting_structure": "a guess, made by putting other elements into another crystal's structure, with its cell estimated from like compounds, by learned potentials and a fit to DFT's volumes"}, "values": {"sites": {"Mn": {"Vzz_1e21_V_per_m2": -0.43, "asymmetry": 0.0, "isotope": "55Mn", "quadrupole_coupling_size_MHz": 3.4, "highest_NQR_line_MHz": 1.02}, "Ga": {"Vzz_1e21_V_per_m2": -0.47, "asymmetry": 0.0, "Vzz_axis": "along c (towards a neighbouring S)", "isotope": "69Ga", "quadrupole_coupling_size_MHz": 1.95, "highest_NQR_line_MHz": 0.977}, "Am": {"Vzz_1e21_V_per_m2": null}, "S1": {"Vzz_1e21_V_per_m2": 8.04, "asymmetry": 0.0, "isotope": "33S", "quadrupole_coupling_size_MHz": 13.5, "highest_NQR_line_MHz": 6.75}, "S2": {"Vzz_1e21_V_per_m2": 4.88, "asymmetry": 0.42, "isotope": "33S", "quadrupole_coupling_size_MHz": 8.2, "highest_NQR_line_MHz": 4.21}, "S3": {"Vzz_1e21_V_per_m2": 6.53, "asymmetry": 0.2, "isotope": "33S", "quadrupole_coupling_size_MHz": 11.0, "highest_NQR_line_MHz": 5.52}}}, "ground_state": {"method": "r²SCAN", "program": "dft", "energy_above_hull_meV_per_atom": 14, "magnetic_order": "ferrimagnetic"}, "notes_on_the_results": {"notes": ["In 10²¹ V/m², Vzz comes out as +20.0 (asymmetry 0.87) at Am. That isn't given as a value, since the f shell may be partly filled, and this calculation can't be relied on for which of its orbitals are filled.", "By Löwdin's projections, Ga's p orbital along the axis of Vzz holds 0.58 electrons, and the two across it 0.56 each on average. These counts move charge from anions to cations, so they compare only between sites with like neighbours, and to about 0.03 electron. In our tests an imbalance of under 0.2 electron followed the gradient poorly.", "At Mn, S1, S2 and S3, a coarser mesh of k-points may change the gradient by up to a quarter, or by 0.04 × 10²¹ V/m² where it is small.", "The gradients are those of the magnetic state, whose order, uneven filling of the orbitals or slight distortion can give a site a gradient or an asymmetry that the structure's symmetry forbids. Where it makes a site's atoms differ, the largest is given. Vzz runs from −0.47 to +0.47 at Ga, from −0.43 to −0.32 at Mn, from −18.4 to +20.0 at Am, from +7.72 to +8.04 at S1 and from +4.33 to +4.88 at S2. An NQR line leaves out the hyperfine field of that order, which would split it.", "Where the asymmetry is near 1, Vzz's sign and axis say little.", "The remaining notes are on the crystal's structure and ground state.", "In its magnetic order, a distortion shifts atoms by up to 0.05 Å, which is averaged out in the structure that is given.", "Spin–orbit coupling takes the ground state's density of states at the Fermi level from 0.47 to 0.77 per eV per atom. So large a change may come from a sharp peak, and is then unreliable."]}, "run_times": {"this_property": ["r²SCAN single point with electric field gradients, 2 runs (24 atoms, spin-polarised): 4.1 min (200 k-points) and 9.5 min (384 k-points) on 16 vCPUs (Intel Xeon).", "r²SCAN single point (24 atoms, 200 k-points, spin-polarised): 3.9 min on 16 vCPUs (Intel Xeon).", "Together these used 4.7 vCPU-hours."]}}